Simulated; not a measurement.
{"formula": "Cu2HfTeSe2", "space_group": "C2/m", "property": "band gap", "method": {"name": "HSE06, without phonons or spin–orbit coupling, but for the values that name the coupling", "program": "dft", "known_error": "In our tests on nine compounds of Cu with an early transition metal, HSE06 was usually too wide, by 0.3 eV on average, and in two such oxides of Ag it was within 0.25."}, "notes": ["The change that spin–orbit coupling makes to the gap is from HSE06 made self-consistent with it.", "Coordinates of k are in the reciprocal axes of the conventional cell."], "values": {"band_gap_eV": 0.75, "gap_type": "indirect", "valence_top_at": "zone-boundary point k = (1, 0, 0)", "conduction_bottom_at": "zone-boundary point k = (0, 0, 0.5)", "least_direct_gap_eV": 0.87, "least_direct_gap_at": "zone-boundary point k = (1, 0, 0)", "band_gap_with_spin_orbit_eV": 0.74, "least_direct_gap_with_spin_orbit_eV": 0.86}, "structure": {"cell": {"a": 19.393, "b": 3.924, "c": 6.969, "beta": 96.69}, "sites": [["Cu", "4i", 0.0446, 0, 0.1561], ["Cu", "4i", 0.2871, 0, 0.5626], ["Hf", "4i", 0.3504, 0, 0.9489], ["Te", "4i", 0.4193, 0, 0.6214], ["Se", "4i", 0.0871, 0, 0.8462], ["Se", "4i", 0.2468, 0, 0.2156]], "relaxed_in": "r²SCAN", "starting_structure": "a calculated one from the Open Quantum Materials Database"}, "ground_state": {"method": "r²SCAN", "program": "dft", "energy_above_hull_meV_per_atom": 70, "band_gap_eV": 0.3, "band_gap_with_spin_orbit_eV": 0.3, "magnetic_order": "none"}, "notes_on_the_results": {"notes": ["The coupling changes the ground state's gap by at most a third, and on average narrows its direct gaps by under a third of the least one, so the bands are taken not to be inverted by it."]}, "run_times": {"this_property": ["HSE06 single point with band energies, 6 runs (12 atoms): from 32 s (25 k-points, bands at 6 k-points) to 76 s (64 k-points, bands at 5 k-points) on 16 vCPUs (Intel Xeon), summing to 5.7 min.", "HSE06 single point, 3 runs (12 atoms): from 24 s (25 k-points) to 43 s (64 k-points) on 16 vCPUs (Intel Xeon), summing to 1.7 min.", "HSE06+SOC single point with band energies, 2 runs (12 atoms, 36 k-points): 4.1 min (bands at 1 k-point) and 5.0 min (bands at 5 k-points) on 32 vCPUs (Intel Xeon).", "Together these used 6.9 vCPU-hours."]}}